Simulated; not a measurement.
{"formula": "PbO2", "space_group": "P4_2/mnm", "property": "electric field gradients and quadrupole couplings", "method": {"name": "r²SCAN", "program": "dft", "known_error": "In our tests on 74 crystals, 83 quadrupole couplings of various elements lay typically 10% from the measured ones, and within 25% four times in five, though small ones can be far off."}, "notes": ["The gradients are for atoms at rest. Vzz is the tensor's principal value of largest size. A coupling is the size of eQVzz/h, for the isotope's tabulated quadrupole moment Q (Stone, IAEA, INDC(NDS)-0833, 2021).", "Spin–orbit coupling is left out, which can move the gradients at and beside Pb. In our tests it moved some heavy elements' by next to nothing, and Bi's in Bi₂Se₃ by over half.", "We haven't compared a gradient at Pb with measurement, so the known error doesn't cover it."], "caution": "Some of these results are doubtful; see the notes after them.", "values": {"sites": {"Pb": {"Vzz_1e21_V_per_m2": 12.6, "asymmetry": 0.68}, "O": {"Vzz_1e21_V_per_m2": -12.8, "asymmetry": 0.18, "Vzz_axis": "at right angles to c", "isotope": "17O", "quadrupole_coupling_size_MHz": 7.91, "highest_NQR_line_MHz": 2.36}}}, "structure": {"cell": {"a": 4.985, "c": 3.405}, "sites": [["Pb", "2a", 0, 0, 0], ["O", "4f", 0.3073, 0.3073, 0]], "relaxed_in": "r²SCAN", "starting_structure": "a measured one from the Crystallography Open Database"}, "ground_state": {"method": "r²SCAN", "program": "dft", "energy_above_hull_meV_per_atom": 0, "magnetic_order": "none"}, "notes_on_the_results": {"notes": ["By Löwdin's projections, O's p orbital along the axis of Vzz holds 1.88 electrons, and the two across it 1.55 each on average. These counts move charge from anions to cations, so they compare only between sites with like neighbours, and to about 0.03 electron. They can explain a change of tens of percent in a gradient, but no smaller one.", "At Pb, a coarser mesh of k-points may change the gradient by up to a quarter, or by 0.04 × 10²¹ V/m² where it is small.", "The remaining notes are on the crystal's structure and ground state.", "The ground state's bands, in r²SCAN, touch or overlap only slightly, and that functional can close a real gap."]}, "run_times": {"this_property": ["r²SCAN single point with electric field gradients (6 atoms, 4,608 k-points): 10 s on 16 vCPUs (AMD EPYC).", "r²SCAN single point with electric field gradients (6 atoms, 2,106 k-points): 10 s on 4 vCPUs (AMD EPYC).", "r²SCAN single point (6 atoms, 980 k-points): 5 s on 4 vCPUs (AMD EPYC).", "Together these used 3.7 vCPU-minutes."]}}